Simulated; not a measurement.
{"formula": "Ru3Ge7", "space_group": "Im-3m", "property": "electric field gradients and quadrupole couplings", "method": {"name": "r²SCAN", "program": "dft", "known_error": "In our tests on 74 crystals, 83 quadrupole couplings of various elements lay typically 10% from the measured ones, and within 25% four times in five, though small ones can be far off."}, "notes": ["The gradients are for atoms at rest. Vzz is the tensor's principal value of largest size. A coupling is the size of eQVzz/h, for the isotope's tabulated quadrupole moment Q (Stone, IAEA, INDC(NDS)-0833, 2021). A site's number counts its element's sites in the structure's order."], "caution": "Some of these results are doubtful; see the notes after them.", "values": {"sites": {"Ru": {"Vzz_1e21_V_per_m2": -8.77, "asymmetry": 0.0, "isotope": "101Ru", "quadrupole_coupling_size_MHz": 97.5, "highest_NQR_line_MHz": 29.3}, "Ge1": {"Vzz_1e21_V_per_m2": -14.4, "asymmetry": 0.0, "Vzz_axis": "along ⟨100⟩", "isotope": "73Ge", "quadrupole_coupling_size_MHz": 68.1, "highest_NQR_line_MHz": 11.3}, "Ge2": {"Vzz_1e21_V_per_m2": 8.67, "asymmetry": 0.0, "Vzz_axis": "along ⟨111⟩ (towards a neighbouring Ge)", "isotope": "73Ge", "quadrupole_coupling_size_MHz": 41.1, "highest_NQR_line_MHz": 6.85}}}, "structure": {"cell": {"a": 8.678}, "sites": [["Ru", "12e", 0.3423, 0, 0], ["Ge", "12d", 0.25, 0, 0.5], ["Ge", "16f", 0.1609, 0.1609, 0.1609]], "relaxed_in": "r²SCAN", "starting_structure": "a calculated one from the Alexandria database"}, "ground_state": {"method": "r²SCAN", "program": "dft", "energy_above_hull_meV_per_atom": 88, "magnetic_order": "none"}, "notes_on_the_results": {"notes": ["By Löwdin's projections, Ge1's p orbital along the axis of Vzz holds 0.96 electrons, and the two across it 0.74 each on average; Ge2's p orbital along the axis of Vzz holds 0.78 electrons, and the two across it 0.89 each on average. These counts move charge from anions to cations, so they compare only between sites with like neighbours, and to about 0.03 electron. In our tests such counts followed large changes of a gradient, but not always those of about 10%.", "At Ru, a coarser mesh of k-points may change the gradient by up to a quarter, or by 0.04 × 10²¹ V/m² where it is small."]}, "run_times": {"this_property": ["r²SCAN single point with electric field gradients (20 atoms, 9×9×9 k-mesh): 11 s on 16 vCPUs (AMD EPYC).", "r²SCAN single point with electric field gradients (20 atoms, 7×7×7 k-mesh): 23 s on 4 vCPUs (AMD EPYC).", "r²SCAN single point (20 atoms, 7×7×7 k-mesh): 35 s on 4 vCPUs (AMD EPYC).", "Together these used 6.8 vCPU-minutes."]}}